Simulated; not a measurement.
{"material": "amorphous SiO₂/largely crystalline HfO₂ with an oxide layer of 75% Ta and 25% Ca", "family": "dipole layers between amorphous silica and largely crystalline hafnia", "design": {"dopant": "Ca", "codopant": "Ta", "share": 75}, "added_cations_1e14_per_cm2": {"Ca": 1.81, "Ta": 5.44}, "method": "Learned potentials made this structure. NEP89 quenched the two films, and PET-MAD relaxed them, and then, with every mass set to 25 u, melted the middle of the stack at 5000 K, held it at 3200 K for 4.5 ps, cooled it to 1400 K in 9 ps and then to 100 K, and relaxed it. r²SCAN at 500 eV (PAW, Γ point, dipole correction) then relaxed it for up to 12 steps, towards 0.12 eV/Å. Atoms tagged 0 stayed where the potentials put them, and those tagged 2 moved as one body. The undoped stacks' and crystalline oxides' values were calculated beforehand in the DFT code, with the same PAW files. A threshold shift is the vacuum step of a blank, which is the same stack with a layer of HfO₂, less this stack's.", "check_against_measurements": "This method missed its check: for six elements, differences between mean shifts were 0.32 V off, where 0.25 was allowed and predicting no change gives 0.44. That supports a large change's direction, and not its size. The other quantities are unchecked. No measured shift was compared for Ca.", "limits": "There is no silicon channel, gate metal or fixed charge, and the layer was put at the interface by hand. The potentials have no explicit long-range electrostatics. PET-MAD's energies favour large dipoles more than r²SCAN's do, so it probably exaggerates differences between layers. The slab's free faces can set its gap. The melt's height is fixed by an assumed volume for each oxide, which the added thickness mostly repeats.", "note": "This is one small glass. Its step scatters from glass to glass by 0.6 to 1.2 V, depending on the layer, so only the mean of many is a prediction. A state's shares are as the DFT code divides it among the atoms, and another division would give other shares.", "zero_of_the_shifts": "The blank only adds HfO₂ to HfO₂, which should shift nothing, yet its vacuum step lies 0.26 ± 0.05 V from that of the stack with no layer, for an unknown cause. So the zero of these shifts is unsure by about that much, and those from the blank were mostly more negative than the measured ones.", "threshold_shift_of_all_cells_V": {"mean": -0.268, "standard_error": 0.07, "cells": 128, "mean_from_the_stack_with_no_layer": -0.003}, "r2SCAN": {"vacuum_step_hafnia_less_silica_eV": -2.972, "slab_gap_eV": 2.31, "highest_filled_state_shares": {"O": 0.94, "Si": 0.04, "Hf": 0.0, "Ta": 0.0, "Ca": 0.02}, "lowest_empty_state_shares": {"O": 0.35, "Si": 0.0, "Hf": 0.2, "Ta": 0.45, "Ca": 0.0}, "threshold_shift_V": 1.479, "largest_force_left_eV_per_angstrom": 0.23, "dopants": {"Ca": {"effective_coordination_number": 3.54, "oxygen_bond_angstrom": 2.233, "share_of_its_oxygens_on_Si": 0.38, "share_of_its_oxygens_on_Hf": 0.25}, "Ta": {"effective_coordination_number": 4.71, "oxygen_bond_angstrom": 1.915, "share_of_its_oxygens_on_Si": 0.13, "share_of_its_oxygens_on_Hf": 0.57}}, "Si_O_Si_bridges": 45, "oxygens_on_one_Si": 6, "O_O_bonds": 0}, "HSE06_on_that_structure": {"vacuum_step_hafnia_less_silica_eV": -3.137, "slab_gap_eV": 3.404}, "structure_from_the_learned_potentials": {"cell_angstrom": [10.5, 10.5, 30.0], "elements": "O Si Si O O Si Si O O Si O O Si O O O O O Si O O O O O O O O O Si O O Si O O O Si Si O O O Si O O O Si O O Si O O Si Si Si O Si O O O O Si O O Si Si Si O Si Si O O O O Hf Hf O Hf Hf O O O Hf Hf O O O O O O O O O O Hf O O O Hf Hf Hf O O O O O O Hf O Hf O O O O O O O O O Hf Hf Hf O O O Hf O O O Hf O O Hf Hf Hf O O Hf O O Hf O O Hf O Hf O O Ta O O Ca Ta O O O O Ta O Ca O Ta O O O Ta O O O Ta O", "tags": "1000101111101001001100001010101011101111000010000101110001101010001001101211121122121222121222211212211122211212112222212111111212112122221111221111111111111111111111111", "positions_angstrom": [[10.288, 0.068, 10.237], [2.773, 7.508, 6.372], [5.548, 6.995, 7.176], [3.584, 1.217, 8.117], [2.382, 1.66, 10.416], [3.217, 6.475, 8.883], [10.404, 4.897, 10.859], [2.283, 3.059, 12.815], [4.215, 10.409, 10.602], [4.57, 10.223, 12.196], [8.349, 2.481, 9.533], [2.497, 7.604, 7.972], [1.513, 2.406, 11.536], [8.548, 8.969, 6.214], [0.393, 4.509, 6.951], [8.939, 7.652, 11.544], [6.854, 7.806, 7.688], [10.115, 5.268, 9.314], [3.79, 1.253, 9.748], [2.113, 7.928, 14.68], [9.142, 8.653, 8.785], [6.147, 5.694, 6.415], [2.276, 0.732, 5.985], [8.913, 0.657, 7.752], [0.916, 3.657, 10.766], [10.33, 0.14, 5.607], [0.552, 1.318, 12.29], [8.212, 4.478, 7.658], [10.308, 10.437, 11.868], [4.796, 1.503, 5.835], [9.088, 4.209, 11.547], [2.027, 4.667, 6.905], [3.086, 6.856, 10.439], [8.776, 10.476, 12.402], [4.922, 2.344, 10.122], [0.05, 9.358, 9.205], [5.339, 3.896, 9.898], [4.06, 1.024, 13.059], [6.202, 10.187, 12.363], [3.667, 6.38, 13.03], [6.69, 4.342, 7.115], [7.545, 0.778, 5.491], [4.416, 7.71, 6.22], [2.776, 3.269, 6.495], [7.431, 0.492, 11.678], [5.593, 3.934, 8.258], [2.401, 5.958, 5.937], [9.656, 5.201, 7.766], [9.346, 6.672, 7.156], [7.414, 2.109, 11.945], [8.824, 0.057, 6.22], [4.256, 6.3, 11.466], [0.008, 7.704, 11.464], [0.725, 8.162, 10.05], [1.202, 10.078, 6.312], [2.55, 5.073, 8.393], [4.798, 6.534, 8.537], [0.514, 6.142, 11.699], [4.303, 4.759, 10.786], [6.364, 1.635, 6.248], [6.756, 4.263, 10.563], [6.475, 1.238, 7.83], [7.946, 3.263, 10.918], [3.366, 1.736, 6.602], [7.773, 1.135, 8.814], [0.888, 9.844, 7.903], [3.486, 7.732, 13.946], [8.456, 7.984, 7.48], [6.737, 3.186, 6.003], [5.626, 7.056, 11.424], [7.375, 0.193, 10.073], [1.851, 8.677, 5.719], [4.716, 2.896, 20.34], [4.62, 2.027, 24.083], [4.627, 7.81, 15.268], [8.082, 3.229, 20.413], [1.138, 8.348, 20.36], [2.868, 0.878, 24.507], [2.002, 1.73, 17.971], [8.004, 1.2, 18.135], [2.866, 9.944, 22.98], [6.372, 9.943, 22.978], [2.827, 1.868, 20.441], [4.619, 3.28, 22.501], [9.907, 4.341, 20.74], [6.371, 8.57, 24.448], [9.869, 8.569, 24.459], [8.13, 8.532, 22.496], [4.785, 9.436, 18.978], [2.867, 6.131, 24.508], [5.923, 5.028, 16.739], [4.619, 0.555, 22.692], [9.867, 4.689, 22.984], [8.119, 5.808, 22.688], [6.37, 0.878, 24.506], [2.077, 3.562, 15.638], [8.014, 7.885, 20.5], [4.619, 7.277, 24.08], [2.892, 5.69, 19.266], [1.111, 8.531, 22.496], [8.121, 3.282, 22.499], [9.962, 9.752, 20.796], [4.534, 4.388, 19.01], [6.14, 6.979, 20.43], [1.118, 0.558, 22.691], [2.866, 4.691, 22.986], [4.618, 5.805, 22.693], [1.167, 3.024, 20.426], [4.292, 6.96, 18.425], [6.37, 3.319, 24.454], [2.762, 4.418, 20.886], [8.121, 0.558, 22.688], [2.878, 7.088, 20.724], [9.96, 7.2, 20.449], [1.118, 3.28, 22.504], [2.865, 8.57, 24.448], [6.369, 6.13, 24.507], [8.121, 2.025, 24.082], [6.369, 4.692, 22.983], [6.231, 5.643, 18.683], [4.62, 8.53, 22.496], [7.56, 3.765, 18.484], [1.145, 9.774, 18.835], [6.416, 0.199, 19.11], [10.142, 1.822, 16.649], [9.985, 1.971, 19.727], [7.962, 8.164, 15.032], [8.12, 7.277, 24.079], [4.648, 3.087, 14.878], [9.865, 3.317, 24.458], [9.758, 0.046, 18.876], [3.056, 0.247, 18.925], [1.116, 7.278, 24.081], [8.106, 6.07, 19.415], [9.866, 6.126, 24.509], [9.869, 9.939, 22.982], [9.869, 0.874, 24.509], [1.116, 5.806, 22.693], [4.583, 8.186, 20.502], [9.59, 9.708, 16.979], [6.399, 4.321, 20.823], [10.011, 5.868, 18.737], [2.869, 3.32, 24.459], [1.118, 2.024, 24.086], [2.898, 9.668, 20.764], [6.376, 9.57, 20.886], [1.1, 3.037, 17.042], [6.642, 1.786, 20.459], [6.324, 9.74, 16.977], [7.233, 7.392, 12.832], [3.093, 2.156, 14.223], [1.412, 4.244, 18.688], [4.777, 1.447, 18.835], [2.097, 0.941, 15.103], [3.312, 9.567, 17.119], [8.148, 8.419, 16.763], [9.868, 4.197, 17.32], [1.27, 9.491, 15.87], [7.628, 2.966, 15.545], [4.876, 8.461, 17.006], [0.488, 9.053, 12.392], [6.586, 7.371, 17.576], [1.296, 6.884, 18.761], [8.53, 2.755, 17.136], [3.948, 8.958, 12.951], [6.591, 5.338, 13.904], [8.094, 9.255, 19.02], [6.146, 4.174, 15.148], [9.351, 7.013, 17.299]]}, "structure_after_r2SCAN": {"cell_angstrom": [10.5, 10.5, 30.0], "elements": "O Si Si O O Si Si O O Si O O Si O O O O O Si O O O O O O O O O Si O O Si O O O Si Si O O O Si O O O Si O O Si O O Si Si Si O Si O O O O Si O O Si Si Si O Si Si O O O O Hf Hf O Hf Hf O O O Hf Hf O O O O O O O O O O Hf O O O Hf Hf Hf O O O O O O Hf O Hf O O O O O O O O O Hf Hf Hf O O O Hf O O O Hf O O Hf Hf Hf O O Hf O O Hf O O Hf O Hf O O Ta O O Ca Ta O O O O Ta O Ca O Ta O O O Ta O O O Ta O", "tags": "1000101111101001001100001010101011101111000010000101110001101010001001101211121122121222121222211212211122211212112222212111111212112122221111221111111111111111111111111", "positions_angstrom": [[10.32, 0.064, 10.262], [2.773, 7.508, 6.372], [5.548, 6.995, 7.176], [3.584, 1.217, 8.117], [2.452, 1.576, 10.428], [3.217, 6.475, 8.883], [10.452, 4.87, 10.831], [2.451, 3.039, 12.725], [4.27, 10.276, 10.487], [4.619, 10.03, 12.065], [8.364, 2.467, 9.545], [2.497, 7.604, 7.972], [1.583, 2.362, 11.505], [8.548, 8.969, 6.214], [0.393, 4.509, 6.951], [9.02, 7.744, 11.447], [6.854, 7.806, 7.688], [10.115, 5.268, 9.314], [3.843, 1.172, 9.718], [2.526, 7.569, 14.686], [9.142, 8.653, 8.785], [6.147, 5.694, 6.415], [2.276, 0.732, 5.985], [8.913, 0.657, 7.752], [0.96, 3.615, 10.76], [10.33, 0.14, 5.607], [0.643, 1.295, 12.326], [8.212, 4.478, 7.658], [10.358, 10.424, 11.885], [4.796, 1.503, 5.835], [9.146, 4.164, 11.518], [2.027, 4.667, 6.905], [3.11, 6.81, 10.446], [8.831, 10.504, 12.427], [5.004, 2.229, 10.121], [0.05, 9.358, 9.205], [5.368, 3.794, 9.862], [3.972, 0.778, 12.926], [6.23, 10.161, 12.336], [3.816, 6.072, 12.899], [6.69, 4.342, 7.115], [7.545, 0.778, 5.491], [4.416, 7.71, 6.22], [2.776, 3.269, 6.495], [7.474, 0.478, 11.69], [5.593, 3.934, 8.258], [2.401, 5.958, 5.937], [9.656, 5.201, 7.766], [9.346, 6.672, 7.156], [7.438, 2.112, 12.0], [8.824, 0.057, 6.22], [4.329, 6.156, 11.336], [0.079, 7.703, 11.436], [0.793, 8.188, 10.041], [1.202, 10.078, 6.312], [2.55, 5.073, 8.393], [4.798, 6.534, 8.537], [0.537, 6.126, 11.678], [4.275, 4.635, 10.671], [6.364, 1.635, 6.248], [6.752, 4.206, 10.575], [6.475, 1.238, 7.83], [7.972, 3.248, 10.919], [3.366, 1.736, 6.602], [7.773, 1.135, 8.814], [0.888, 9.844, 7.903], [3.796, 7.423, 13.785], [8.456, 7.984, 7.48], [6.737, 3.186, 6.003], [5.7, 6.903, 11.304], [7.411, 0.2, 10.091], [1.851, 8.677, 5.719], [5.397, 2.296, 19.828], [5.297, 1.288, 23.564], [5.162, 7.416, 14.816], [8.779, 2.579, 19.889], [1.788, 7.673, 19.828], [3.546, 0.14, 23.988], [2.368, 1.271, 17.934], [8.634, 0.568, 17.64], [3.543, 9.206, 22.461], [7.049, 9.204, 22.459], [3.57, 1.185, 20.09], [5.296, 2.541, 21.982], [10.586, 3.662, 20.253], [7.048, 7.831, 23.929], [10.546, 7.83, 23.94], [8.807, 7.793, 21.978], [5.388, 8.856, 18.539], [3.544, 5.392, 23.99], [6.701, 4.42, 16.15], [5.296, -0.184, 22.173], [10.544, 3.95, 22.465], [8.796, 5.069, 22.17], [7.047, 0.139, 23.987], [2.778, 3.508, 15.496], [8.658, 7.202, 19.976], [5.296, 6.539, 23.561], [3.529, 5.053, 18.719], [1.788, 7.793, 21.978], [8.798, 2.543, 21.98], [10.609, 9.035, 20.303], [5.214, 3.812, 18.473], [6.786, 6.3, 19.888], [1.795, -0.18, 22.172], [3.543, 3.952, 22.468], [5.295, 5.066, 22.174], [1.862, 2.337, 19.848], [4.874, 6.42, 17.9], [7.048, 2.581, 23.935], [3.454, 3.723, 20.333], [8.798, -0.18, 22.169], [3.53, 6.395, 20.218], [10.606, 6.521, 19.918], [1.795, 2.541, 21.985], [3.542, 7.832, 23.929], [7.046, 5.391, 23.988], [8.798, 1.286, 23.563], [7.046, 3.953, 22.464], [6.912, 5.013, 18.106], [5.297, 7.791, 21.978], [8.171, 3.108, 17.968], [1.792, 9.176, 18.361], [7.05, -0.412, 18.631], [10.727, 1.18, 16.145], [10.528, 1.29, 19.358], [8.513, 7.704, 14.605], [8.798, 6.539, 23.56], [5.198, 2.915, 14.176], [10.542, 2.578, 23.939], [10.388, -0.579, 18.439], [3.672, -0.312, 18.542], [1.793, 6.54, 23.562], [8.766, 5.376, 18.898], [10.543, 5.387, 23.99], [10.546, 9.201, 22.463], [10.546, 0.136, 23.99], [1.794, 5.067, 22.174], [5.232, 7.499, 19.974], [10.219, 9.115, 16.54], [7.056, 3.648, 20.34], [10.68, 5.233, 18.197], [3.546, 2.581, 23.94], [1.795, 1.286, 23.567], [3.539, 8.971, 20.274], [7.04, 8.872, 20.376], [1.712, 2.419, 16.548], [7.3, 1.141, 19.954], [6.938, 9.202, 16.558], [7.357, 7.18, 12.627], [3.465, 2.213, 14.015], [1.968, 3.697, 18.224], [5.406, 0.86, 18.329], [2.559, 1.073, 15.26], [3.974, 9.222, 16.639], [8.782, 7.826, 16.334], [10.481, 3.513, 16.82], [1.722, 9.356, 15.396], [8.249, 2.326, 14.968], [5.447, 7.991, 16.584], [0.564, 9.044, 12.425], [7.184, 6.82, 17.113], [1.942, 6.292, 18.242], [9.106, 2.1, 16.586], [4.045, 8.727, 12.799], [7.317, 4.964, 13.421], [8.736, 8.617, 18.53], [6.891, 3.663, 14.507], [9.945, 6.371, 16.787]]}, "run_times": ["melt and quench of 2 cells with the learned potential PET-MAD, 64 runs (169 atoms): 2,121 to 4,996 s each on 4 vCPUs (AMD EPYC, Intel Xeon).", "r²SCAN relaxation, 128 runs (169 atoms): 104 to 1,045 s each on 16 vCPUs (AMD EPYC, Intel Xeon).", "HSE06 single point, 4 runs (169 atoms): 406 to 755 s each on 16 vCPUs (AMD EPYC)."]}